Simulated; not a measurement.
{"formula": "LiAl(PO4)F", "space_group": "P-1", "property": "band gap", "method": {"name": "HSE06, without phonons or spin–orbit coupling, but for the values that name the coupling", "program": "dft"}, "notes": ["Coordinates of k are in the reciprocal axes of the conventional cell."], "structure": {"cell": {"a": 5.067, "b": 5.139, "c": 6.921, "alpha": 107.67, "beta": 107.46, "gamma": 98.44}, "sites": [["Li", "2i", 0.2734, 0.6238, 0.2593], ["Al", "1a", 0, 0, 0], ["Al", "1b", 0, 0, 0.5], ["P", "2i", 0.3248, 0.6467, 0.7491], ["O", "2i", 0.1185, 0.6806, 0.8744], ["O", "2i", 0.2553, 0.7889, 0.5809], ["O", "2i", 0.2994, 0.3307, 0.6368], ["O", "2i", 0.3618, 0.2361, 0.0973], ["F", "2i", 0.0904, 0.9262, 0.2528]], "relaxed_in": "r²SCAN", "starting_structure": "a calculated one from the Materials Project"}, "values": {"band_gap_eV": 8.14, "gap_type": "indirect", "valence_top_at": "zone-boundary point k = (0.5, 0, 0)", "conduction_bottom_at": "Γ", "least_direct_gap_eV": 8.19, "least_direct_gap_at": "Γ", "band_gap_with_spin_orbit_eV": 8.14}, "ground_state": {"method": "r²SCAN", "program": "dft", "energy_above_hull_meV_per_atom": 0, "band_gap_eV": 6.97, "magnetic_order": "none"}, "notes_on_the_results": {"notes": ["Spin–orbit coupling doesn't change the gap in r²SCAN on this structure, and so is taken not to change HSE06's."], "on_the_method": {"known_error": "In our tests on 19 crystals other than halides to which it gave over 6 eV, HSE06 missed the measured gap, mostly an edge of absorption, by 0.65 eV on average, and was usually too narrow."}}, "run_times": {"this_property": ["HSE06 single point with band energies (16 atoms, 45 k-points, bands at 6 k-points): 12 s on 16 vCPUs (AMD EPYC).", "r²SCAN+SOC single point with band energies (16 atoms, 72 k-points, with a search for the band edges over many further k-points): 10 s on 16 vCPUs (AMD EPYC).", "Together these used 5.9 vCPU-minutes.", "Of these, the runs added for a study of the band edges with spin–orbit coupling (methods run: r²SCAN+SOC) used 2.7 vCPU-minutes.", "A calculation may also rest on runs that weren't added for it."]}}